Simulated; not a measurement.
{"formula": "MgSiO3", "space_group": "Pnma", "property": "Seebeck coefficient against doping and temperature", "of": {"carriers": "electrons"}, "method": {"name": "Boltzmann equation at a constant relaxation time, on HSE06's bands with spin–orbit coupling, as our own script fitted them to its levels and r²SCAN's", "program": "The DFT code and BoltzTraP2 26.3.1", "known_error": "In our only tests with gaps over 1 eV in r²SCAN, on three oxides and TiCoSb, whose gaps reach 2.2 eV, it fell short of all 14 measured coefficients, typically by a third."}, "notes": ["BoltzTraP2 interpolated the bands from 254 k-points that symmetry leaves distinct, and misses further points near the edges by about 4 meV.", "Each mass is that of one parabolic band with as many electrons and the same conductivity or Seebeck coefficient.", "The values without an axis are for grains of all orientations side by side.", "While one sign of carrier conducts, the coefficient depends on how the relaxation time changes with energy, and not on its length. The second set of values has scattering in proportion to the density of states, which in doped crystals missed measurements by more, nearly always falling short, and sometimes had the wrong sign.", "The highest power factor is sought among the dopings of 10¹⁷ to 10²¹ per cm³ that give the coefficient the carriers' own sign, and leave the Fermi level within 0.5 eV of the gap.", "Doping only moves the Fermi level in the static crystal's bands, which is crude at 10²¹ per cm³. Phonon drag and polarons are left out, and whether the crystal can be so doped or so heated isn't calculated.", "The remaining notes are on the crystal's structure and ground state.", "The measured crystal that matches it was made under high pressure, and may be only metastable at normal pressure.", "A real form can lie above another if it is made at high pressure or temperature. DFT can also misrank two forms, as r²SCAN puts rutile above anatase, and hcp Co above bcc.", "The gap in r²SCAN is typically 20 to 30% too narrow, by our tests."], "caution": "Some of these results are doubtful; see the notes after them.", "structure": {"cell": {"a": 4.933, "b": 6.899, "c": 4.774}, "sites": [["Mg", "4c", 0.0576, 0.25, 0.4849], ["Si", "4a", 0, 0, 0], ["O", "4c", 0.466, 0.25, 0.6034], ["O", "8d", 0.2015, 0.5534, 0.6965]], "relaxed_in": "r²SCAN", "starting_structure": "a measured one from the Crystallography Open Database"}, "values": {"net_doping_per_cm3": [1e+18, 1e+19, 1e+20, 1e+21], "seebeck_coefficient_microvolt_per_K": {"300 K": [-386, -196, -60, null], "600 K": [-476, -281, -112, null], "900 K": [-530, -333, -152, null]}, "seebeck_coefficient_with_scattering_by_density_of_states_microvolt_per_K": {"300 K": [-336, -154, -37, null], "600 K": [-426, -233, -75, null], "900 K": [-478, -282, -108, null]}, "seebeck_coefficient_by_axis_microvolt_per_K": {"a": {"300 K": [-386, -197, -60, null], "600 K": [-476, -281, -113, null], "900 K": [-530, -334, -154, null]}, "b": {"300 K": [-385, -196, -61, null], "600 K": [-476, -281, -112, null], "900 K": [-530, -333, -152, null]}, "c": {"300 K": [-386, -196, -60, null], "600 K": [-476, -281, -112, null], "900 K": [-529, -333, -152, null]}}, "conductivity_over_relaxation_time_1e18_per_ohm_m_s": {"300 K": [0.064, 0.64, 6.0, null], "600 K": [0.062, 0.62, 5.9, null], "900 K": [0.06, 0.59, 5.7, null]}, "conductivity_over_relaxation_time_by_axis_1e18_per_ohm_m_s": {"a": {"300 K": [0.065, 0.64, 6.1, null], "600 K": [0.063, 0.62, 6.0, null], "900 K": [0.061, 0.6, 5.8, null]}, "b": {"300 K": [0.065, 0.64, 6.1, null], "600 K": [0.062, 0.62, 5.9, null], "900 K": [0.06, 0.6, 5.8, null]}, "c": {"300 K": [0.062, 0.62, 5.8, null], "600 K": [0.06, 0.6, 5.7, null], "900 K": [0.058, 0.58, 5.6, null]}}, "fermi_level_above_the_conduction_band_bottom_eV": {"300 K": [-0.05, 0.02, 0.17, null], "600 K": [-0.16, -0.03, 0.16, null], "900 K": [-0.28, -0.1, 0.14, null]}, "conductivity_mass_in_electron_masses": {"300 K": [0.44, 0.44, 0.47, null], "600 K": [0.46, 0.46, 0.48, null], "900 K": [0.47, 0.47, 0.49, null]}, "seebeck_mass_in_electron_masses": {"300 K": [0.43, 0.43, 0.44, null], "600 K": [0.44, 0.44, 0.45, null], "900 K": [0.44, 0.44, 0.45, null]}, "highest_power_factor_over_relaxation_time_1e10_W_per_m_K2_s": {"300 K": 2.7, "600 K": 7.5, "900 K": 13}, "doping_at_that_power_factor_per_cm3": {"300 K": 2e+19, "600 K": 7e+19, "900 K": 1e+20}, "seebeck_coefficient_at_that_power_factor_microvolt_per_K": {"300 K": -136, "600 K": -131, "900 K": -135}, "gap_of_these_bands_eV": 7.94}, "ground_state": {"method": "r²SCAN", "program": "dft", "energy_above_hull_meV_per_atom": 201, "magnetic_order": "none"}, "notes_on_the_results": {"notes": ["The bands are r²SCAN's, corrected by a fit to HSE06's own levels at 40 k-points. Near the edges the fit misses a point that is left out of it by about 6 meV, on average.", "The bands have a gap of 7.94 eV, against a gap of 6.88 eV in r²SCAN with spin–orbit coupling.", "Within 0.3 eV of their bottom, the conduction bands have minima at Γ (one valley).", "A null Seebeck coefficient at one doping is where the Fermi level would lie over 0.5 eV beyond the gap, which wasn't calculated.", "The remaining notes are on the crystal's structure and ground state.", "The crystal lies 201 meV per atom above another structure of this formula, a measured one (COD 1548551) in space group P2_1/c."]}, "run_times": {"this_property": ["r²SCAN+SOC single point with band energies, 7 runs (20 atoms, 72 k-points): from 9 s (bands at 10 k-points) to 27 s (bands at 92 k-points) on 16 vCPUs (AMD EPYC), summing to 1.9 min.", "Gaussian-process model of a hybrid's correction to the bands, 3 runs: 2 s each on 4 vCPUs (Intel Xeon), summing to 6 s.", "HSE06+SOC single point with band energies, 2 runs (20 atoms, 24 k-points, light settings): 60 s (bands at 12 k-points) and 64 s (bands at 18 k-points) on 16 vCPUs (AMD EPYC).", "BoltzTraP2, band interpolation and Boltzmann transport (20 atoms, 13 bands, 254 irreducible k-points): 5 s on 4 vCPUs (Intel Xeon).", "BoltzTraP2, band interpolation and search for valleys (20 atoms, 13 bands, 254 irreducible k-points): 3 s on 4 vCPUs (Intel Xeon).", "Together these used 65 vCPU-minutes."]}}